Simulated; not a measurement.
{"formula": "Ca2MgZn", "space_group": "P4/mmm", "property": "relaxed structure and formation energy", "method": {"name": "r²SCAN", "program": "dft", "known_error": "On alloys and other crystals with few anions or none in our tests, it missed measured formation enthalpies by 0.05 eV per atom and volumes by 1.5% on average. Its competing phases and elements may have used any of our builds. Put on one zero, their energies agreed within 0.13 meV per atom in nine of ten, but about one magnetic run in fifty ended in another state."}, "notes": ["A learned potential took the relaxation's first steps, and DFT finished it. No distortion of lower symmetry was looked for, except any that an order of spins or orbitals brings, so the crystal may be unstable against one.", "The hull is built from a list of measured and predicted phases of these elements, in the same method. Most of those were relaxed by a learned potential and then loosely by DFT, which in a few left the potential's cell as it was.", "The states at the Fermi level are averaged over about 0.1 eV.", "The formation energy is relative to fcc Ca, hcp Mg and hcp Zn."], "values": {"formation_energy_eV_per_atom": -0.156, "energy_above_hull_meV_per_atom": 21, "cohesive_energy_eV_per_atom": 1.99, "band_gap_eV": 0.0, "states_at_fermi_level_per_eV_per_atom": 0.66, "unenhanced_sommerfeld_coefficient_mJ_per_K2_per_mol_of_atoms": 1.56, "density_g_per_cm3": 2.54, "volume_Å3_per_atom": 27.7, "magnetic_order": "none", "dimensions_of_bonding": 3, "is_polar": false, "nearest_neighbours_Å": {"Ca–Zn": 3.16, "Ca–Mg": 3.46}, "neighbours": {"Ca": "4 Zn at 3.16 Å, 4 Mg at 3.46 Å and 5 Ca (1 at 3.55 and 4 at 3.71 Å)", "Mg": "8 Ca at 3.46 Å and 4 Mg at 3.71 Å", "Zn": "8 Ca at 3.16 Å [cube]"}, "shortest_distances_of_other_pairs_Å": {"Zn–Zn": 3.71}, "lowest_mixture_of_other_formulas": [{"formula": "Ca5Zn3", "space_group": "I4/mcm", "share_of_atoms": 0.5, "formation_energy_eV_per_atom": -0.191, "structure_is_from": "the Materials Project"}, {"formula": "CaMg2", "space_group": "P6_3/mmc", "share_of_atoms": 0.375, "formation_energy_eV_per_atom": -0.131, "structure_is_from": "the Materials Project"}, {"formula": "CaZn", "space_group": "Pnma", "share_of_atoms": 0.125, "formation_energy_eV_per_atom": -0.252, "structure_is_by_analogy": true}], "energy_above_that_mixture_meV_per_atom": 21}, "structure": {"cell": {"a": 3.706, "c": 8.068}, "sites": [["Ca", "2g", 0, 0, 0.2803], ["Mg", "1c", 0.5, 0.5, 0], ["Zn", "1d", 0.5, 0.5, 0.5]], "relaxed_in": "r²SCAN", "before_relaxation": {"source": "a calculated one from the Alexandria database", "space_group": "P4/mmm", "cell": {"a": 3.722, "c": 8.043}, "sites": [["Ca", "2g", 0, 0, 0.2765], ["Mg", "1c", 0.5, 0.5, 0], ["Zn", "1d", 0.5, 0.5, 0.5]]}}, "notes_on_the_results": {"notes": ["Another structure of this formula, one from Alexandria in space group Cmcm, lies 9 meV per atom below the crystal. That structure has a formation energy of −0.165 eV per atom and 28.0 Å³ per atom, and is listed with 8 atoms in its primitive cell. On its own mesh of k-points, that structure's gap is zero in r²SCAN.", "No lower state came from starting with parallel or opposed spins."]}, "run_times": {"relaxation_and_ground_state": ["The learned potential PET-MAD, first guess at the structure, which DFT may not use (4 atoms): 10 s on 4 vCPUs (Intel Xeon).", "r²SCAN single point, 11 runs: from 5 s (4 atoms, 72 k-points, spin-polarised) to 12 s (8 atoms, 192 k-points, spin-polarised, light settings) on 4 vCPUs, summing to 73 s.", "r²SCAN relaxation (4 atoms, 384 k-points, 6 steps): 8 s on 4 vCPUs (AMD EPYC).", "r²SCAN relaxation (4 atoms, 1,960 k-points, 6 steps): 8 s on 16 vCPUs (AMD EPYC).", "r²SCAN single point with band energies (4 atoms, 384 k-points, bands at 198 k-points): 7 s on 4 vCPUs (Intel Xeon).", "Together these used 8.7 vCPU-minutes."]}}